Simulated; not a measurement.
{"formula": "K3CaNi2F9", "space_group": "P-3m1", "property": "effective masses", "method": {"name": "r²SCAN+U without spin–orbit coupling or phonons, as the bare bands' conductivity masses, averaged over each edge's carriers at 300 K", "program": "The DFT code and BoltzTraP2 26.3.1"}, "notes": ["A carrier's mass is the harmonic mean over directions.", "The distance to the next band is the least at one k-point, among the states within 0.1 eV of the edge.", "The moments are held in their order, which a real crystal may have lost at 300 K. Another order, even of nearly the same energy, can halve or double a heavy mass.", "Values are capped at 50 mₑ. A heavier mass is only rough, and the interpolation's noise can make it far too light.", "These masses can depend strongly on the U, and with the same U two codes differed by a quarter in one of our tests. Real carriers in such a crystal may hop as small polarons, which are left out.", "The remaining notes are on the crystal's structure and ground state.", "In our tests on five chlorides and bromides, the gap in r²SCAN with a U was up to 1.5 eV too narrow. We have tested no fluoride, whose gap may be several eV too narrow.", "r²SCAN+U can choose the wrong magnetic order, or give one to a crystal that really has none."], "caution": "Some of these results are doubtful; see the notes after them.", "structure": {"cell": {"a": 5.836, "c": 7.224}, "sites": [["K", "1a", 0, 0, 0], ["K", "2d", "1/3", "2/3", 0.3167], ["Ca", "1b", 0, 0, 0.5], ["Ni", "2d", "1/3", "2/3", 0.8423], ["F", "3e", 0.5, 0, 0], ["F", "6i", 0.1741, 0.8259, 0.6817]], "relaxed_in": "r²SCAN+U (U = 2.4 eV on Ni)", "starting_structure": "a calculated one from the Alexandria database"}, "values": {"electron_mass_mₑ": 22, "electron_masses_by_direction_mₑ": {"in the ab plane": 16, "along c": "over 50"}, "electron_density_of_states_mass_mₑ": 20, "effective_density_of_conduction_states_at_300_K_per_cm3": 2.2e+21, "conduction_bottom_at": "K", "distance_to_the_next_conduction_band_of_its_spin_eV": 0.06, "hole_mass_mₑ": "over 50", "hole_masses_by_direction_mₑ": {"in the ab plane": "over 50", "along c": "over 50"}, "hole_density_of_states_mass_mₑ": "over 50", "valence_top_at": "L", "distance_to_the_next_valence_band_of_its_spin_eV": 0.0}, "ground_state": {"method": "r²SCAN+U", "program": "dft", "energy_above_hull_meV_per_atom": 18, "magnetic_order": "antiferromagnetic"}, "notes_on_the_results": {"notes": ["Electrons, whose edge lies at K: 16.2 mₑ in the ab plane and 95 along c, with a harmonic mean of 22.4. Their density-of-states mass, with all bands and valleys, is 19.8 mₑ. At the edge's own wavevector, the next band of its spin lies 0.17 eV higher. Among the states within 0.1 eV of the edge, that vertical distance falls to about 0.06 eV.", "Holes, whose edge lies at L: 61 mₑ in the ab plane and 560 along c, with a harmonic mean of 87. Their density-of-states mass, with all bands and valleys, is 52 mₑ. At the edge's own wavevector, the next band of its spin lies 0.01 eV lower. Among the states within 0.1 eV of the edge, that vertical distance falls to zero."], "on_the_method": {"known_error": "We have no test on magnets or on bands as narrow as its electrons' and holes', whose masses depend strongly on the functional and the U, and whose real carriers often hop as small polarons."}}, "run_times": {"this_property": ["r²SCAN+U single point with band energies, 4 runs (15 atoms, 240 k-points, spin-polarised): from 12 s (bands at 38 k-points) to 1.7 min (bands at 320 k-points) on 16 vCPUs, summing to 3.2 min.", "BoltzTraP2, band interpolation and Boltzmann transport (15 atoms, 14 bands, 68 irreducible k-points): 7 s on 4 vCPUs (Intel Xeon).", "Together these used 52 vCPU-minutes."]}}